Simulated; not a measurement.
{"formula": "CaPdBi2", "space_group": "P4/nmm", "property": "relaxed structure and formation energy", "method": {"name": "r²SCAN+rVV10", "program": "dft", "known_error": "On compounds with a large volume per atom in our tests, it missed measured formation enthalpies by 0.06 eV per atom and volumes by 1.7% on average. Its competing phases and elements may have used one too. Put on one zero, their energies agreed within 0.13 meV per atom in nine of ten, but about one magnetic run in fifty ended in another state."}, "notes": ["A learned potential took the relaxation's first steps, and DFT finished it. No distortion of lower symmetry was looked for, except any that an order of spins or orbitals brings, so the crystal may be unstable against one.", "The hull is built from a list of measured and predicted phases of these elements, in the same method. Most of those were relaxed by a learned potential and then loosely by DFT, which in a few left the potential's cell as it was.", "In our tests the cohesive energies of 22 transition metals missed by 0.4 eV per atom on average, and a compound carries its elements' errors in proportion.", "Without spin–orbit coupling, which lowers free atoms of Tl, Pb, Bi and Po, the cohesive energy is too high.", "The states at the Fermi level are averaged over about 0.1 eV.", "A label such as Bi1 counts that element's sites, in the structure's order.", "Our list of phases has no other structure of this formula, so none was compared."], "structure": {"origin_choice": 2, "cell": {"a": 4.64, "c": 9.554}, "sites": [["Ca", "2c", 0.25, 0.25, 0.2352], ["Pd", "2a", 0.75, 0.25, 0], ["Bi", "2b", 0.75, 0.25, 0.5], ["Bi", "2c", 0.25, 0.25, 0.8399]], "relaxed_in": "r²SCAN+rVV10", "before_relaxation": {"source": "a calculated one from the Alexandria database", "space_group": "P4/nmm", "origin_choice": 2, "cell": {"a": 4.685, "c": 9.717}, "sites": [["Ca", "2c", 0.25, 0.25, 0.2298], ["Pd", "2a", 0.75, 0.25, 0], ["Bi", "2b", 0.75, 0.25, 0.5], ["Bi", "2c", 0.25, 0.25, 0.8396]]}}, "values": {"formation_energy_eV_per_atom": -0.615, "energy_above_hull_meV_per_atom": 23, "cohesive_energy_eV_per_atom": 3.55, "band_gap_eV": 0.0, "states_at_fermi_level_per_eV_per_atom": 0.43, "unenhanced_sommerfeld_coefficient_mJ_per_K2_per_mol_of_atoms": 1.01, "density_g_per_cm3": 9.11, "volume_Å3_per_atom": 25.71, "magnetic_order": "none", "formation_energy_with_spin_orbit_eV_per_atom": -0.593, "band_gap_with_spin_orbit_eV": 0.0, "states_at_fermi_level_with_spin_orbit_per_eV_per_atom": 0.44, "dimensions_of_bonding": 3, "is_polar": false, "nearest_neighbours_Å": {"Pd–Bi": 2.78, "Ca–Pd": 3.23, "Bi–Bi": 3.28}, "neighbours": {"Ca": "4 Pd at 3.23 Å and 8 Bi (4 at 3.36 and 4 at 3.43 Å) [1 more Bi at 3.78 Å]", "Pd": "4 Bi at 2.78 Å, 4 Ca at 3.23 Å and 4 Pd at 3.28 Å", "Bi1": "4 Bi at 3.28 Å and 4 Ca at 3.43 Å", "Bi2": "4 Pd at 2.78 Å and 4 Ca at 3.36 Å [1 more Ca at 3.78 Å]"}, "lowest_mixture_of_other_formulas": [{"formula": "Ca3Pd4Bi8", "space_group": "Pbam", "share_of_atoms": 0.764, "formation_energy_eV_per_atom": -0.562, "structure_is_from": "the Materials Project"}, {"formula": "CaPdBi", "space_group": "Pnma", "share_of_atoms": 0.139, "formation_energy_eV_per_atom": -0.823, "structure_is_from": "the Materials Project"}, {"formula": "Ca11Bi10", "space_group": "I4/mmm", "share_of_atoms": 0.097, "formation_energy_eV_per_atom": -0.98, "structure_is_from": "the Materials Project"}], "energy_above_that_mixture_meV_per_atom": 23}, "notes_on_the_results": {"notes": ["The values with spin–orbit coupling rest on a further run, with no atom moved. All the others leave it out. In our tests on four compounds of Pb, formation energies lay 0.12 eV per atom below measured enthalpies on average without the coupling, and 0.03 below with it. The coupling's change in the states at the Fermi level is only rough, above all near a band's edge, since its tetrahedra aren't corrected for the bands' curvature.", "The formation energy is relative to fcc Ca, fcc Pd (ferromagnetic in r²SCAN+rVV10, unlike the real metal; the moments lower it by about 10 meV per atom) and rhombohedral Bi.", "The relaxed crystal is itself among the listed phases, one from Alexandria.", "No lower state came from starting with parallel or opposed spins."]}, "run_times": {"relaxation_and_ground_state": ["The learned potential PET-MAD, first guess at the structure, which DFT may not use (8 atoms): 19 s on 4 vCPUs (AMD EPYC).", "r²SCAN+rVV10 single point, 8 runs (8 atoms): from 10 s (196 k-points, light settings) to 26 s (192 k-points, spin-polarised, light settings) on 4 vCPUs (AMD EPYC), summing to 2.0 min.", "r²SCAN+rVV10 single point, 3 runs (16 atoms, spin-polarised, light settings): from 11 s (98 k-points) to 20 s (100 k-points) on 16 vCPUs, summing to 49 s.", "r²SCAN+rVV10 relaxation, 2 runs (8 atoms): 13 s (192 k-points, 6 steps) and 14 s (432 k-points, 5 steps) on 16 vCPUs (AMD EPYC).", "r²SCAN+rVV10 single point with band energies (8 atoms, 216 k-points, bands at 121 k-points): 13 s on 16 vCPUs (AMD EPYC).", "r²SCAN+rVV10 single point with density of states (8 atoms, 147 k-points, 1,176-point k-mesh for the density of states): 10 s on 16 vCPUs (AMD EPYC).", "r²SCAN+rVV10+SOC single point with density of states (8 atoms, 147 k-points, 1,176-point k-mesh for the density of states): 30 s on 16 vCPUs (AMD EPYC).", "Together these used 44 vCPU-minutes."]}}